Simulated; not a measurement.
{"formula": "SrCaO2", "space_group": "I4_1/amd", "property": "point defect", "of": {"defect": "O vacancy"}, "method": {"name": "DD-RSH-CAM supercell at one k-point, with the atoms held where r²SCAN left them after a search in PBEsol, and corrected for its size", "program": "VASP 6.6.1, with our DFT code for the band gap and the permittivities, and pydefect 0.10.1 for the correction", "known_error": "Seven anion vacancies' levels were 0.2 eV from measured ones on average."}, "notes": ["Charges from +2 to 0 were calculated, in a supercell of 64 atoms whose images lie 10.0 Å apart. There, at one mean-value k-point, away from Γ, VASP relaxed five defect structures with PBEsol, and then, with r²SCAN, the best at each charge that the defect held. A relaxation stops, often at its first step in the second functional, once it is predicted to gain under 4 meV more in the first or 8 meV in the second, and that gain is counted. One that runs out of steps may have up to 50 meV left. The size correction (after Kumagai and Oba) uses a static permittivity of 16 to 22 by axis.", "In our tests on nine oxides of Zn, Cd or main-group metals, DD-RSH-CAM's gap was always wider than the measured one, by 0.7 eV on average. So this gap may be too wide, and levels may lie nearer one edge or both than is given.", "The remaining notes are on the crystal's structure and ground state.", "The gap in r²SCAN is typically 20 to 30% too narrow, by our tests."], "caution": "Some of these results are doubtful; see the notes after them.", "values": {"host_band_gap_eV": 6.68, "stable_charges": [2, 1, 0], "further_charges_may_be_stable": true, "transition_levels": [{"charges": "+2/+1", "above_valence_band_eV": 3.31, "below_conduction_band_eV": 3.37}, {"charges": "+1/0", "above_valence_band_eV": 4.94, "below_conduction_band_eV": 1.74}]}, "structure": {"origin_choice": 2, "cell": {"a": 5, "c": 9.926}, "sites": [["Sr", "4a", 0, 0.75, 0.125], ["Ca", "4b", 0, 0.25, 0.375], ["O", "8e", 0, 0.25, 0.1351]], "relaxed_in": "r²SCAN", "starting_structure": "a calculated one from the Alexandria database"}, "ground_state": {"method": "r²SCAN", "program": "our DFT code", "energy_above_hull_meV_per_atom": 35, "magnetic_order": "none"}, "notes_on_the_results": {"notes": ["VASP then ran DD-RSH-CAM on three of the defect's structures and on the perfect cell, with the atoms held. Those are the states that were stable in r²SCAN or might become so, and the hybrid hasn't tested any other charge. The valence-band top is the perfect cell's highest level, moved by r²SCAN's step from its k-point to the true top, and the gap of 6.7 eV is DD-RSH-CAM's by our DFT code. DD-RSH-CAM's share of exact exchange falls from 100% at short range to 28% at long range, which is the inverse of the crystal's electronic permittivity, and is half way between at 0.3 Å.", "As the Fermi level rises through the gap, the defect's charge goes from +2 to +1, then 0. (+2/+1) lies 3.31 eV above the valence-band top and 3.37 eV below the conduction-band bottom. (+1/0) lies 4.94 eV above the valence-band top and 1.74 eV below the conduction-band bottom. No negative state was found to be stable in the gap.", "Counting from the valence-band top, the study from r²SCAN's energies, in HSE06's gap of 5.0 eV, has (+2/+1) at 2.33 eV; (+1/0) at 3.97 eV. That puts (+2/+1) 2.69 eV and (+1/0) 1.05 eV below HSE06's conduction-band bottom.", "At a charge of +2, its 3 nearest Ca (at first 2.38 to 2.50 Å away) move about 0.2 Å outwards, and its 3 nearest Sr (at first 2.50 to 2.58 Å away) move about 0.15 Å outwards. At a charge of +1, with one unpaired electron and 66% of the atoms' spin on three Sr and three Ca, its 3 nearest Ca (at first 2.38 to 2.50 Å away) move about 0.15 Å outwards, and its 3 nearest Sr (at first 2.50 to 2.58 Å away) move about 0.1 Å outwards. At a charge of 0, its 3 nearest Ca (at first 2.38 to 2.50 Å away) move about 0.1 Å outwards, and its 3 nearest Sr (at first 2.50 to 2.58 Å away) move about 0.05 Å outwards.", "No run was made at a negative charge, since the search stops where PBEsol shows no level of the defect's own for more electrons, so such a state isn't ruled out.", "The remaining notes are on the crystal's structure and ground state.", "Another structure of this formula, one from Alexandria in space group R-3m, lies 6 meV per atom below the crystal."]}, "run_times": {"this_property": ["Our DFT code, r²SCAN DFPT permittivity and Born charges with their ground state (8 atoms, 75 k-points, further k-points of its own for the field's response): 15 s on 4 vCPUs (AMD EPYC).", "Our DFT code, RPA@r²SCAN dielectric matrix at one q-point with its ground state (8 atoms, 9 k-points, 1,114 empty bands, 150 eV screening cutoff): 16 s on 16 vCPUs (AMD EPYC).", "Our DFT code, DD-RSH-CAM single point (8 atoms, 75 k-points): 10 s on 16 vCPUs (AMD EPYC).", "Our DFT code, DD-RSH-CAM's screened stand-in single point with band energies (8 atoms, 75 k-points, bands at 1 k-point): 13 s on 16 vCPUs (AMD EPYC).", "Our DFT code, r²SCAN single point (8 atoms, 75 k-points): 4 s on 4 vCPUs (AMD EPYC).", "Our DFT code, HSE06 single point with band energies (8 atoms, 75 k-points, bands at 1 k-point): 17 s on 16 vCPUs (AMD EPYC).", "Our DFT code, r²SCAN single point with band energies (8 atoms, 147 k-points, bands at 4 k-points): 5 s on 4 vCPUs (AMD EPYC).", "Our DFT code, r²SCAN DFPT Γ-point phonons, permittivity and Born charges with their ground state (8 atoms, 75 k-points, further k-points of its own for the field's response): 26 s on 4 vCPUs (AMD EPYC).", "pydefect, finite-size charge corrections, 7 runs: 2 s each on 4 vCPUs, summing to 14 s.", "Its runs, timed or not, include those on the perfect crystal, and the semilocal search for the defect's structures."]}}